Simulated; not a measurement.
{"formula": "BaTeS2", "space_group": "Imm2", "property": "band gap", "method": {"name": "HSE06, without phonons or spin–orbit coupling, but for the values that name the coupling", "program": "dft", "known_error": "In our tests on 150 semiconductors to which it gave 1 to 4 eV, HSE06 missed the measured gap by 0.3 eV on average, and was up to about 1 eV too narrow in ionic ones."}, "notes": ["HSE06's band edges were sought on its k-mesh, at points where the ground state's bands lie at or near their edges, and where its own levels pointed to a narrower gap. So a place that symmetry doesn't fix is usually taken from those bands, and is only rough.", "The change that spin–orbit coupling makes to the gap is from HSE06 made self-consistent with it.", "In our tests on 16 gaps under 4 eV, HSE06 with the coupling was 0.2 eV narrower than measured on average, and it can be 1 eV narrower in an ionic crystal.", "Coordinates of k are in the reciprocal axes of the conventional cell."], "caution": "The crystal's structure or ground state is in some doubt; see the notes after the results.", "values": {"band_gap_eV": 1.69, "gap_type": "indirect", "valence_top_at": "zone-boundary point k = (0, 1, 0)", "conduction_bottom_at": "near k = (0, 0.44, 0)", "least_direct_gap_eV": 1.86, "least_direct_gap_at": "zone-boundary point k = (0, 1, 0)", "band_gap_with_spin_orbit_eV": 1.64, "least_direct_gap_with_spin_orbit_eV": 1.89}, "structure": {"cell": {"a": 5.018, "b": 8.851, "c": 5.477}, "sites": [["Ba", "2a", 0, 0, 0], ["Te", "2b", 0, 0.5, 0.0164], ["S", "4d", 0, 0.3016, 0.3168]], "relaxed_in": "r²SCAN+rVV10", "starting_structure": "a calculated one from the Alexandria database"}, "ground_state": {"method": "r²SCAN+rVV10", "program": "dft", "energy_above_hull_meV_per_atom": 62, "band_gap_eV": 1.08, "band_gap_with_spin_orbit_eV": 1.04, "magnetic_order": "none"}, "notes_on_the_results": {"notes": ["The remaining notes are on the crystal's structure and ground state.", "The crystal's relaxation moved far from the starting structure.", "The crystal's relaxation began in space group Cm with 4 atoms in the primitive cell, and ended within 0.03 Å of the higher symmetry of space group Imm2."]}, "run_times": {"this_property": ["HSE06 single point with band energies, 2 runs (4 atoms): 8 s (36 k-points, bands at 2 k-points) and 16 s (128 k-points, bands at 1 k-point) on 16 vCPUs (AMD EPYC).", "HSE06+SOC single point with band energies (4 atoms, 36 k-points, bands at 2 k-points): 49 s on 16 vCPUs (AMD EPYC).", "Together these used 19 vCPU-minutes."]}}